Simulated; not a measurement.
{"film": "amorphous In–Ga–Zn oxide (In:Ga:Zn = 5:1:3)", "defect": "one H in an oxygen vacancy", "method": "Plane-wave PAW DFT in VASP 6.6.1, with the potentials In_d, Ga_d_GW, Zn, O and H, at 450 eV, in a periodic amorphous cell of about 72 metal atoms, made self-consistent at the one k-point (¼, ¼, ¼). Each run begins with a rough one in PBEsol, which in a charged cell gives a BRMIX warning, as it starts from neutral atoms. Every run is a single point at a structure that r²SCAN relaxed in our DFT code, in a cell that a learned potential had quenched. A defect's structure is a minimum from a search about one site. It needn't be the lowest there, nor its charge the stable one. The cell has one defect for about 100 O, and a uniform background cancels any charge. Its O are matched to the perfect film's by the least movement, which also names any vacant site, and a distance from the defect is from the nearest of that site and its H. r²SCAN and LAK are meta-GGAs, and HSE06 is a screened hybrid. A shift is a core electron's binding energy, as XPS sees it, less its element's mean in the perfect cell. An initial-state shift has no hole, and is that of the depth of r²SCAN's 1s level, for the metals too. A shift with the hole comes from the cost in total energy of taking an electron from one atom's O 1s, In 3d, Ga 2p or Zn 2p shell and out of the cell, while the valence electrons relax, without spin, and the atoms and the other core electrons are held. That cost less the 1s level's depth is set against its mean over eight O, or two atoms of that metal, drawn at random from the perfect cell, and the difference is added to the initial-state shift. A defect's cell is aligned with the perfect one on the levels of the half of the atoms that lie furthest from the defect. The atoms described are any hydroxyl's O, the nearest metal to any H on metal and, where electrons are trapped, the nearby metal or pair of metals whose spheres gain most s electrons in r²SCAN. Beside an H, those must also match the metals that hold the electrons in our DFT code. If that leaves no O or no metal, the most changed one is added, which is that within 4 Å whose 1s level the defect moves most, up or down. In, Ga and Zn count as bonded to O within 2.65, 2.35 and 2.5 Å, and to H within 2.45, 2.2 and 2.25, and H to O within 1.3.", "film's_making": "The film is modelled by 6 cubic, periodic and stoichiometric cells of 168 atoms, with no surface and no hydrogen of their own. A learned potential cooled each from a melt, at 10 K/ps from 1,900 to 700 K, at no pressure. 2 more of this film's cells were dropped for beginning to crystallise. r²SCAN relaxed the cells to zero pressure, though a cube keeps a shear stress of about 1 GPa, and aged them: it put a vacancy (neutral, and +2) or a proton at each O, or a hydride beside each metal atom, relaxed, undid that and relaxed again, and kept any form that was over 0.04 eV lower with no O–O or metal–metal bond. A wider search can still find lower ones. A sputtered or ALD film isn't made so, and its structure may differ.", "known_errors": "An initial-state shift can have the wrong sign beside a defect: in our first 450 or so defects, r²SCAN's hole added 0.4 to 1.0 eV at a hydroxyl, and took 0.3 to 1.0 eV from a metal with trapped electrons, 0.2 ± 0.1 from a hydride's metal and 0.1 ± 0.2 from an O beside a vacancy. Beside a charged defect that was alone, with no free carriers, the shifts would be roughly 0.2 eV higher for each positive charge and lower for each negative one, which can be 100% of them, and that isn't added. The few drawn atoms leave the zero of the shifts with a hole unsure by about 0.04 eV, or 8% of a shift of 0.5 eV. In five defects' cells, a cutoff of 600 eV or four k-points moved r²SCAN's shifts by at most 0.01 eV, or 2% of their mean size. Between gases, such shifts were within about 5% of those of PySCF with all electrons, though each metal had only two or three gases. No larger cell was tried, and no second code has repeated a film.", "lab_check": "Against hydroxyls' measured O 1s shifts in eight crystalline hydroxides and oxyhydroxides, r²SCAN's were 14% (0.16 eV) off on average, mostly too small, which passes our bar of 25%. LAK's and HSE06's were 12% off. In amorphous InGaZnO₄, ZnGa₂O₄ and ZnAl₂O₄, seven separations of O 1s from a metal's line, less the same in that metal's own oxide, were 92% (0.23 eV) off in r²SCAN, which misses that bar, though the sources themselves scatter by 0.1 to 0.3 eV. The shifts of metal–metal bonds in GaSe and InSe had the right sign and were 33% too small, but are too few for a test. No shift at a vacancy or a hydride was checked.", "series": "XPS shifts: single H atoms in oxygen vacancies in amorphous In–Ga–Zn oxide (In:Ga:Zn = 5:1:3)", "cell": {"name": "cell 4, site 101, from a later search", "atoms_with_no_defect": "In40 Ga8 Zn24 O96", "side_Å": 13.02, "film's_density_g/cm³": 6.31}, "charge": "−1", "hydrogen_is": "H on metal", "metals_about_the_vacant_site_in_the_perfect_film": "In2GaZn", "atoms_within_4_Å_of_the_defect_or_described_below,_by_their_numbers_in_this_cell,_xyz_in_Å": "the vacant site: 1.17 -1.98 0.57; H 167: 0.00 0.00 0.00; In 29: -0.32 -1.67 0.37; In 13: 1.36 -3.71 1.14; Zn 69: -0.37 0.43 -1.90; In 21: 1.06 1.92 0.82; O 141: -0.72 1.40 1.86; O 162: -2.13 0.50 -1.13; O 146: 0.50 2.11 -1.27; O 151: 0.45 -1.39 -2.06; O 85: 2.18 0.26 1.30; Zn 62: 2.21 -0.99 2.72; O 145: 2.49 -2.90 2.95; Ga 45: 2.20 -1.77 -2.12; O 95: -1.67 -1.50 2.05; O 77: 2.38 -3.57 -1.82; O 132: -0.15 -4.07 2.65; Zn 59: -0.87 -0.03 3.17; O 136: -1.87 -2.62 -0.82; O 155: 3.59 -4.42 0.85; O 94: 3.54 -0.66 -1.58; O 123: 0.89 -5.45 0.08; Ga 46: -2.29 2.35 1.71; Zn 56: -0.80 -2.84 -2.45; In 26: 3.98 0.41 0.18; O 120: 4.73 -1.14 1.45; O 116: 0.73 -0.63 4.09; In 18: -3.29 -1.09 -1.69; In 23: 4.52 -3.12 2.25; O 113: 3.12 2.37 -0.22; Zn 60: 2.35 2.41 -2.02", "about_this_form": ["A wider search in r²SCAN has since found a lower form at this site and charge.", "In r²SCAN this form's highest filled level lies over the conduction edge or within 0.3 eV of it, so in a larger cell the band may take its electrons.", "Its H is bonded as at charge +1, and metals nearby trap the two further electrons. Except in Ga-rich films with no In, such forms nearly always lie over their site's form at +1 in HSE06, even with the Fermi level at the conduction edge."], "atoms": [{"line": "O 1s of atom 141", "is": "the most changed O within 4 Å", "neighbours_(and_how_many_O_each_metal_has)": "Ga at 1.84 Å (4 O), Zn at 1.94 Å (4 O), In at 2.13 Å (5 O)", "from_the_defect_Å": 2.44, "in_the_perfect_film": "Ga at 1.90 Å (4 O), Zn at 2.06 Å (4 O), In at 2.26 Å (5 O), In at 2.35 Å (6 O)", "moved_from_there_Å": 0.6, "initial-state_shift_in_r²SCAN_eV": -0.47, "of_which_the_change_from_the_perfect_film_eV": -0.89, "shift_with_the_hole_eV": {"r²SCAN": -0.36, "LAK": -0.37, "HSE06": -0.38}}, {"line": "In 3d of atom 29", "is": "a metal with a share of the trapped electrons", "neighbours": "O at 2.16, 2.17 and 2.57 Å; H at 1.74 Å; nearest metal In at 2.76 Å", "from_the_defect_Å": 1.53, "in_the_perfect_film": "O at 2.09, 2.18, 2.19, 2.23, 2.31 and 2.35 Å; nearest metal Zn at 2.99 Å", "moved_from_there_Å": 0.78, "s_electrons_gained_in_r²SCAN": 0.18, "initial-state_shift_in_r²SCAN_eV": 0.04, "of_which_the_change_from_the_perfect_film_eV": -0.34, "shift_with_the_hole_eV": {"r²SCAN": -0.58, "LAK": -0.65, "HSE06": -0.64}}, {"line": "In 3d of atom 13", "is": "a metal with a share of the trapped electrons", "neighbours": "O at 2.09, 2.17, 2.28 and 2.35 Å; nearest metal In at 2.76 Å", "from_the_defect_Å": 1.84, "in_the_perfect_film": "O at 2.03, 2.09, 2.10, 2.16 and 2.27 Å; nearest metal Zn at 3.21 Å", "moved_from_there_Å": 0.3, "s_electrons_gained_in_r²SCAN": 0.12, "initial-state_shift_in_r²SCAN_eV": -0.01, "of_which_the_change_from_the_perfect_film_eV": 0.13, "shift_with_the_hole_eV": {"r²SCAN": -0.48, "LAK": -0.51, "HSE06": -0.52}}], "other_atoms_within_4_Å": {"columns": "the atom (and its neighbours), its distance from the defect in Å, its initial-state shift in r²SCAN, and the change in that from the perfect film, in eV", "rows": ["Zn 69 (4 O and 1 H, was 4 O) 1.98 -0.41 -0.33", "In 21 (5 O and 1 H, was 5 O) 2.34 0.07 -0.12", "O 162 (InZn2, was In2Zn2) 2.46 -0.85 -0.88", "O 146 (In2Zn2) 2.51 0.24 -0.12", "O 151 (InGaZn2) 2.53 0.00 -0.27", "O 85 (In2Zn) 2.55 -0.67 0.10", "Zn 62 (4 O, was 5 O) 2.59 -0.09 0.18", "O 145 (In3Zn) 2.87 -0.10 -0.09", "Ga 45 (4 O) 2.89 0.10 0.00", "O 95 (In3Zn) 3.04 -0.14 -0.23", "O 77 (InGa2) 3.12 0.74 0.16", "O 132 (In3) 3.23 -0.67 -0.26", "Zn 59 (4 O) 3.28 -0.22 -0.40", "O 136 (In2Zn2) 3.32 -0.20 -0.02", "O 155 (In4) 3.45 0.21 -0.05", "O 94 (In2Ga) 3.46 0.20 -0.02", "O 123 (In3) 3.51 -0.80 -0.19", "Ga 46 (4 O) 3.70 -0.49 -0.37", "Zn 56 (4 O) 3.71 -0.10 -0.19", "In 26 (6 O) 3.71 -0.26 0.15", "O 120 (In4) 3.77 -0.27 0.05", "O 116 (In2Zn2) 3.79 0.31 -0.01", "In 18 (6 O) 3.86 -0.34 -0.25", "In 23 (6 O) 3.92 -0.27 -0.01", "O 113 (In3Zn) 3.92 -0.18 0.01", "Zn 60 (4 O) 3.93 -0.19 0.07"]}, "initial-state_shifts_in_r²SCAN_of_the_cell's_95_O": {"mean_change_from_the_perfect_film_of_the_16_within_4_Å_eV": -0.17, "greatest_eV": {"here": 0.86, "at_the_same_sites_in_the_perfect_film": 0.92}, "number_over_+0.8_eV": {"here": 1, "at_the_same_sites_in_the_perfect_film": 1}}, "rough_addition_to_the_shifts_beside_the_defect_if_it_were_alone,_with_no_background_or_free_carriers,_as_a_point_charge_in_the_film's_calculated_static_permittivity_eV": -0.18, "mean_seconds_for_one_hole_on_16_vCPUs,_with_the_last_two_starting_from_r²SCAN's_orbitals": {"the start in PBEsol": 276, "r²SCAN": 482, "LAK": 618, "HSE06": 2698}, "run_times": ["r²SCAN ground state, with core levels and field gradients, in VASP, 2 runs (168 atoms): 646 to 664 s each on 16 vCPUs (AMD EPYC, Intel Xeon).", "single points with a core hole in r²SCAN, then LAK, then HSE06, in VASP, 3 runs (168 atoms): 3,266 to 4,556 s each on 16 vCPUs (AMD EPYC, Intel Xeon).", "LAK ground state, with core levels and field gradients, in VASP (168 atoms): 1,127 s on 16 vCPUs (AMD EPYC).", "HSE06 ground state, with core levels and field gradients, in VASP (168 atoms): 3,627 s on 16 vCPUs (AMD EPYC)."]}